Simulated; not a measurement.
{"formula": "FeP2", "space_group": "Pnnm", "property": "elastic stiffness", "method": {"name": "r²SCAN, from the stresses under strains of about 1% with the atoms relaxed, at 0 K", "program": "dft", "known_error": "In our tests of r²SCAN on semiconductors and insulators without moments, the bulk modulus was typically 6% from the measured one (167 crystals), and the shear modulus 4%, mostly too high (57)."}, "notes": ["The constants are the independent ones, in Voigt's notation, with x along a and y in the plane of a and b.", "The first three moduli are a polycrystal's, as Hill's means of Reuss's and Voigt's bounds, and they give the sound speeds and the Debye temperature. The hydrostatic bulk modulus is a single crystal's, in the limit of zero pressure. The minimum conductivity is Cahill's estimate of what vibrations alone would carry in the same solid fully disordered, at high temperature, and isn't the crystal's.", "An elastically stable crystal can still have unstable vibrations."], "values": {"bulk_modulus_GPa": 188, "shear_modulus_GPa": 170, "young_modulus_GPa": 392, "poisson_ratio": 0.15, "elastically_stable": true, "elastic_constants_GPa": {"C11": 447, "C12": 80.9, "C13": 121, "C22": 487, "C23": 30.5, "C33": 325, "C44": 115, "C55": 215, "C66": 211}, "density_g_per_cm3": 5.18, "hydrostatic_bulk_modulus_GPa": 185, "bulk_modulus_bounds_GPa": [185, 192], "shear_modulus_bounds_GPa": [163, 177], "universal_anisotropy_index": 0.45, "bulk_over_shear_modulus": 1.11, "young_moduli_along_x_y_z_GPa": [392, 472, 292], "linear_compressibilities_along_x_y_z_per_TPa": [1.27, 1.69, 2.45], "longitudinal_sound_speed_km_per_s": 8.94, "transverse_sound_speed_km_per_s": 5.72, "mean_sound_speed_km_per_s": 6.29, "debye_temperature_K": 805, "minimum_lattice_thermal_conductivity_W_per_m_K": 2.1}, "measured": ["Measured: density 5.07 g/cm³ (X-ray).", "Measured: density 5.12 g/cm³ (X-ray)."], "structure": {"cell": {"a": 4.928, "b": 5.633, "c": 2.718}, "sites": [["Fe", "2a", 0, 0, 0], ["P", "4g", 0.1713, 0.3692, 0]], "relaxed_in": "r²SCAN", "starting_structure": "a calculated one from the Materials Project"}, "ground_state": {"method": "r²SCAN", "program": "dft", "energy_above_hull_meV_per_atom": 0, "magnetic_order": "none"}, "notes_on_the_results": {"notes": ["The remaining notes are on the crystal's structure and ground state.", "At its size, the gap in r²SCAN is typically 20 to 40% too narrow, by our tests, and can be under half the real one."]}, "run_times": {"this_property": ["r²SCAN relaxation in a fixed cell for the elastic constants, 6 runs (6 atoms, 660 k-points): from 13 s to 19 s (both of those: 3 steps) on 16 vCPUs, summing to 93 s."]}}